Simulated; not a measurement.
{"formula": "PrPtSn", "space_group": "Pnma", "property": "plasma frequency and Fermi velocity", "method": {"name": "r²SCAN", "program": "Our DFT code and BoltzTraP2 26.3.1", "known_error": "In our tests on 28 metals, its plasma frequencies missed the measured ones by 13% in the median and were mostly too high, most of all in the magnets Fe and FeSn, at 1.7 and 2.6 times the measured."}, "notes": ["BoltzTraP2 interpolated the bands from 868 irreducible k-points. The sums over the Fermi surface are at 300 K, without spin–orbit coupling. The plasma frequency is Drude's, unscreened. All electrons are taken to have one mean free path λ, which isn't calculated. Correlations that make electrons heavier are left out.", "The remaining notes are on the crystal's structure and ground state.", "Pr is calculated as trivalent, with its 4f electrons held in the core, so their moment and levels are left out. Its PAW file is pslibrary's, regenerated with an added f projector that was set by agreement with VASP.", "The ground state's values with spin–orbit coupling are our DFT code's without it, plus the changes that VASP finds in r²SCAN, since our DFT code can't add it with our PAW files that hold 4f electrons in the core."], "structure": {"cell": {"a": 7.531, "b": 4.648, "c": 8.08}, "sites": [["Pr", "4c", 0.0132, 0.25, 0.1951], ["Pt", "4c", 0.2927, 0.25, 0.9093], ["Sn", "4c", 0.1761, 0.25, 0.5842]], "relaxed_in": "r²SCAN", "starting_structure": "a calculated one from the Materials Project"}, "values": {"plasma_frequency_eV": 3.27, "rms_fermi_velocity_1e5_m_per_s": 4.24, "resistivity_times_mean_free_path_1e-16_ohm_m2": 20.9, "lowest_plasma_frequency_eV": 2.61, "highest_plasma_frequency_eV": 4.24, "resistivity_times_mean_free_path_along_best_axis_1e-16_ohm_m2": 12.0, "resistivity_times_mean_free_path_along_worst_axis_1e-16_ohm_m2": 33.4}, "ground_state": {"method": "r²SCAN", "program": "our DFT code", "energy_above_hull_meV_per_atom": 0, "magnetic_order_without_4f_moments": "none"}, "notes_on_the_results": {"notes": ["The plasma frequency is 4.24 eV along b, 2.71 along c and 2.61 along a, with a root mean square of 3.27. On their own k-mesh, these sums have 0.54 states per eV and atom at the Fermi level.", "The resistivity times λ is 12.0 × 10⁻¹⁶ Ω m² along b, 32.6 along c and 33.4 along a, with a harmonic mean of 20.9."]}, "run_times": {"this_property": ["Our DFT code, r²SCAN single point with band energies, 7 runs (12 atoms, 160 k-points): from 13 s (bands at 60 k-points) to 47 s (bands at 868 k-points) on 16 vCPUs (AMD EPYC), summing to 2.8 min.", "BoltzTraP2, band interpolation and Boltzmann transport, 4 runs (12 atoms, 6 bands): from 3 s (60 irreducible k-points) to 6 s (868 irreducible k-points) on 4 vCPUs (Intel Xeon), summing to 16 s.", "Together these used 46 vCPU-minutes."]}}